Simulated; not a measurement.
{"formula": "ZrTiMn2", "space_group": "P4/mmm", "property": "orbital make-up of the electronic states", "method": {"name": "r²SCAN, with Löwdin's projections of the states", "program": "our DFT code", "known_error": "In our tests on 61 crystals, our DFT code and VASP agreed within 0.05 eV on a centre and 1 point on a share nine times in ten, but another choice of orbitals often changes a share by 10 to 60% of itself, and typically moves a centre by 0.1 eV, or by 0.3 for an early metal's d and 0.7 for a metal's p."}, "notes": ["Our DFT code projects the states on free atoms' orbitals, made orthogonal by Löwdin's method, and our own script averages over energy, so counts and shares are approximate.", "A shell's centre is the mean energy of the middle 80% of its filled states, over all its element's atoms, and its marks are the means around their 10% and 90% points. Its count includes its share of the bonds, so a formally empty shell has one too.", "Energies are from the Fermi level, and states are counted down to −12 eV, or −17 for Zr 4d and Ti 3d. A shell may have gaps between its marks, so its centre is a mean and needn't be a level. Weight in a distant band can pull a mark far out, and the centre too.", "Densities of states are of both spins, and are converged to about 5%, except beside narrow peaks and in dips. Those at the Fermi level are averaged over about 0.1 eV, so beside a steep edge they take in its tail.", "The rest of the states lies in shells that aren't named, such as most elements' outer s, or in no orbital, as between the atoms. Most metals' empty p shells aren't projected on, so their neighbours' counts and shares take in part of that weight.", "The remaining notes are on the crystal's structure and ground state.", "r²SCAN can give a metal moments that are too large, or that the real one lacks, and can choose the wrong order.", "r²SCAN's large moments on Mn made several metals' volumes over 5% too large in our tests."], "structure": {"cell": {"a": 3.197, "c": 6.599}, "sites": [["Zr", "1a", 0, 0, 0], ["Ti", "1b", 0, 0, 0.5], ["Mn", "2h", 0.5, 0.5, 0.2827]], "relaxed_in": "r²SCAN", "starting_structure": "a calculated one from the Alexandria database"}, "values": {"filled_shells": {"Zr 4d": {"electrons_per_atom": 3.3, "centre_eV": -1.89, "lower_mark_eV": -3.6, "upper_mark_eV": -0.3}, "Ti 3d": {"electrons_per_atom": 3.0, "centre_eV": -1.55, "lower_mark_eV": -3.3, "upper_mark_eV": -0.3}, "Mn 3d": {"electrons_per_atom": 5.7, "centre_eV": -2.44, "lower_mark_eV": -3.5, "upper_mark_eV": -0.7}}, "states_at_the_fermi_level_per_eV_per_atom": 1.13, "mean_states_per_eV_per_atom_in_ranges_from_the_fermi_level": {"−1.5 to 0 eV": 0.98, "−0.3 to 0 eV": 1.19, "0 to 0.3 eV": 1.02, "0 to 1.5 eV": 0.96}, "shares_at_the_fermi_level_percent": {"Mn 3d": 34, "Ti 3d": 26, "Zr 4d": 22, "the rest": 19}, "states_at_the_fermi_level_per_eV_per_atom_of_its_element": {"Zr 4d": 0.97, "Ti 3d": 1.16, "Mn 3d": 0.78}}, "ground_state": {"method": "r²SCAN", "program": "our DFT code", "energy_above_hull_meV_per_atom": 66, "magnetic_order": "ferrimagnetic"}, "notes_on_the_results": {"notes": ["Within 1.5 eV of the Fermi level the density of states, per eV and atom and averaged over about 0.1 eV, is highest (1.27) at −0.50 eV. Within 1.5 eV of the Fermi level it is lowest (0.65) at −1.45 eV."]}, "run_times": {"this_property": ["Our DFT code, r²SCAN single point with density of states (4 atoms, 726 k-points, 4,410-point k-mesh for the density of states, spin-polarised): 94 s on 4 vCPUs (Intel Xeon)."]}}